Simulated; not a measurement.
{"formula": "Sc2Ge2O7", "space_group": "C2/m", "property": "a calculation that gave no result", "of": {"calculation": "a search for hops in a learned potential", "settings": {"ion": "Sc", "by": "vacancy"}}, "method": {"name": "a search for hops in a learned potential, for the crystal as relaxed in r²SCAN", "program": "UPET 0.3.1, and the DFT code"}, "notes": ["The remaining notes are on the crystal's structure and ground state.", "The gap in r²SCAN is typically 20 to 30% too narrow, by our tests."], "structure": {"cell": {"a": 6.569, "b": 8.696, "c": 4.921, "beta": 102.68}, "sites": [["Sc", "4g", 0, 0.3093, 0], ["Ge", "4i", 0.2369, 0, 0.4039], ["O", "2c", 0, 0, 0.5], ["O", "4i", 0.4128, 0, 0.7296], ["O", "8j", 0.2382, 0.1669, 0.2046]], "relaxed_in": "r²SCAN", "starting_structure": "a calculated one from the Open Quantum Materials Database"}, "ground_state": {"method": "r²SCAN", "program": "dft", "energy_above_hull_meV_per_atom": 11, "magnetic_order": "none"}, "notes_on_the_results": {"notes": ["No barrier is given for Sc by vacancies in all three directions, since the search in the learned potential failed to reach the saddle of a hop that may decide the barrier, and a second search, in PET-OMat, gave no sound path either. So DFT had no sound path to calculate. The search ran in the learned potential PET-MAD, in a supercell of 55 atoms that repeats every 8.7 Å, with the crystal's lattice held. The vacancy and its saddles were then relaxed again in a cell of 275 atoms (16.2 Å), whose energies are given. The potential has no notion of charge. The vacancy is on a single site (1 atom of O has moved 1.6 Å). Energies are counted from the vacancy's lowest form. The lowest hops are one of 4.92 Å along c, with its saddle at 3.58 eV in the smaller cell; one of 3.44 Å in the ab plane, at 3.78 eV in the smaller cell. A saddle that is given only for the smaller cell couldn't be followed into the larger. Of 7 candidate hops, 2 were followed to a saddle. Halfway along, and roughly relaxed by the potential in the smaller cell, 2 hops whose saddles weren't reached lie at 3.53 eV and 4.21 eV. The search broke down there, so that is no result. One of their bands had its highest image at 8.19 eV when given up, which is no result either. The search was then repeated with PET-OMat as the potential. As the potential relaxes them, without DFT, the hops that it followed to a saddle cross the crystal in all three directions at 2.76 eV, which is at best an upper limit. That figure doesn't count as a value. Halfway along, and roughly relaxed by the potential in the smaller cell, one hop whose saddle wasn't reached lies at 1.81 eV. The search broke down there, so that is no result. Its band had its highest image at 12.63 eV when given up, which is no result either. Every barrier, place, length and energy here, but the perfect crystal's, comes from structures that the learned potential relaxed and DFT didn't. Fixed settings of the search for hops, unless a run says otherwise: BFGS relaxes the defect's forms to 0.015 eV/Å or for 150 steps, whichever comes first. Each hop is first relaxed halfway along, in up to 5 of the roomiest ways past the atoms in between. Only hops that may bear on a barrier, and a few more, get a band, by one of those ways. Another way gets one only if its middle lies below that band's top, so a lower way can be missed. A band starts with 5 to 9 images between its ends, and has springs of 1 eV/Å² and the improved tangent. FIRE moves it to 0.3 eV/Å or for 25 steps, and then, with its top image climbing and looser limits for the others, to 0.04 eV/Å or for 80 steps. A band that passes a resting place is split there. A top image that hasn't settled is then moved on its own, by BFGS. A hop is given up if its ends relax to other places, if over 0.12 eV/Å is left on its top image, or if an atom jumps over 2.2 Å between images. In a larger cell BFGS relaxes each form and saddle to 0.01 eV/Å or for 110 steps, with a saddle kept from moving along its band. Any band still running 120 minutes into the search is stopped, and so is any relaxation at 180 minutes. Within one search, any second potential only recalculates the energies, with no atom moved, and its figures aren't given here.", "The remaining notes are on the crystal's structure and ground state.", "The crystal lies 11 meV per atom above another structure of this formula, one from the Materials Project in space group Fd-3m."]}, "run_times": {"this_calculation": ["The learned potential PET-MAD, relaxations and nudged elastic bands for a vacancy's hops, then single points of the smaller cell in PET-OMat (54 atoms, at least 2 paths, minima and saddles relaxed again with 274 atoms): 16 min on 16 vCPUs (AMD EPYC).", "The learned potential PET-OMat, relaxations and nudged elastic bands for a vacancy's hops, then single points of the smaller cell in PET-MAD (54 atoms, at least 4 paths, minima and saddles relaxed again with 274 atoms): 17 min on 16 vCPUs (AMD EPYC).", "Together these used 8.9 vCPU-hours."]}}